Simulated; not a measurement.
{"formula": "MoSb2Se", "space_group": "P2_1/c", "property": "band gap", "method": {"name": "HSE06, without phonons or spin–orbit coupling", "program": "dft", "known_error": "In our tests HSE06 closed several narrow gaps, of up to 0.3 eV, and an optical one of 0.75 eV. A zero can also be false where the real crystal has a lower symmetry."}, "notes": ["The calculation keeps the crystal's symmetry, so it could miss a gap that needs orbitals or charges to order, or atoms to pair."], "values": {"band_gap_eV": 0.0, "band_gap_with_spin_orbit_eV": null}, "structure": {"cell": {"a": 6.62, "b": 6.601, "c": 18.634, "beta": 93.78}, "sites": [["Mo", "4e", 0.1717, 0.1241, 0.0052], ["Mo", "4e", 0.172, 0.6256, 0.0054], ["Sb", "4e", 0.3031, 0.0951, 0.2757], ["Sb", "4e", 0.3021, 0.6545, 0.2753], ["Sb", "4e", 0.4263, 0.1248, 0.4266], ["Sb", "4e", 0.4259, 0.6246, 0.4261], ["Se", "4e", 0.0882, 0.1252, 0.5991], ["Se", "4e", 0.0873, 0.625, 0.5993]], "relaxed_in": "r²SCAN", "starting_structure": "a measured one from the Crystallography Open Database"}, "ground_state": {"method": "r²SCAN", "program": "dft", "energy_above_hull_meV_per_atom": 0, "band_gap_eV": 0.0, "band_gap_with_spin_orbit_eV": 0.0, "magnetic_order": "none"}, "notes_on_the_results": {"notes": ["HSE06 with spin–orbit coupling wasn't run, since it would probably need more memory than a run is given here."]}, "run_times": {"this_property": ["HSE06 single point with band energies (32 atoms, 12 k-points, bands at 8 k-points): 49 s on 32 vCPUs (AMD EPYC).", "HSE06 single point (32 atoms, 12 k-points): 40 s on 32 vCPUs (AMD EPYC).", "Together these used 47 vCPU-minutes."]}}